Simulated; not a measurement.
{"formula": "La2Ga3Ge4", "space_group": "Cmce", "property": "orbital make-up of the electronic states", "method": {"name": "r²SCAN, with Löwdin's projections of the states", "program": "our DFT code", "known_error": "In our tests on 61 crystals, our DFT code and VASP agreed within 0.05 eV on a centre and 1 point on a share nine times in ten, but another choice of orbitals often changes a share by 10 to 60% of itself, and typically moves a centre by 0.1 eV, or by 0.3 for an early metal's d and 0.7 for a metal's p."}, "notes": ["Our DFT code projects the states on free atoms' orbitals, made orthogonal by Löwdin's method, and our own script averages over energy, so counts and shares are approximate.", "A shell's centre is the mean energy of the middle 80% of its filled states, over all its element's atoms, and its marks are the means around their 10% and 90% points. Its count includes its share of the bonds, so a formally empty shell has one too.", "Energies are from the Fermi level, and states are counted down to −12 eV, or −17 for La 5d, Ga 4s, Ga 4p, Ge 4s and Ge 4p. A shell may have gaps between its marks, so its centre is a mean and needn't be a level. Weight in a distant band can pull a mark far out, and the centre too.", "Densities of states are of both spins, and are converged to about 5%, except beside narrow peaks and in dips. Those at the Fermi level are averaged over about 0.1 eV, so beside a steep edge they take in its tail.", "The rest of the states lies in shells that aren't named, such as most elements' outer s, or in no orbital, as between the atoms. Most metals' empty p shells aren't projected on, so their neighbours' counts and shares take in part of that weight.", "The d shell of La is wide enough to take in part of the neighbours' states, so its weight in the filled states and at the Fermi level can be too high.", "The f shell of La is empty in the free atom, so its count is mixed in from other states, and its weight in the filled states and at the Fermi level depends much on the projection."], "values": {"filled_shells": {"La 5d": {"electrons_per_atom": 2.1, "centre_eV": -3.14, "lower_mark_eV": -8.7, "upper_mark_eV": -0.7}, "La 4f": {"electrons_per_atom": 0.2, "centre_eV": -1.63, "lower_mark_eV": -5.2, "upper_mark_eV": -0.3}, "Ga 4s": {"electrons_per_atom": 1.1, "centre_eV": -6.65, "lower_mark_eV": -10.5, "upper_mark_eV": -2.2}, "Ga 4p": {"electrons_per_atom": 1.8, "centre_eV": -4.42, "lower_mark_eV": -9.7, "upper_mark_eV": -1.4}, "Ge 4s": {"electrons_per_atom": 1.4, "centre_eV": -8.32, "lower_mark_eV": -10.7, "upper_mark_eV": -3.2}, "Ge 4p": {"electrons_per_atom": 2.7, "centre_eV": -2.95, "lower_mark_eV": -7.1, "upper_mark_eV": -0.8}}, "states_at_the_fermi_level_per_eV_per_atom": 0.25, "mean_states_per_eV_per_atom_in_ranges_from_the_fermi_level": {"−1.5 to 0 eV": 0.37, "−0.3 to 0 eV": 0.29, "0 to 0.3 eV": 0.28, "0 to 1.5 eV": 0.58}, "shares_at_the_fermi_level_percent": {"Ge 4p": 33, "La 5d": 25, "Ga 4p": 13, "Ga 4s": 12, "La 4f": 7, "Ge 4s": 6, "the rest": 4}, "states_at_the_fermi_level_per_eV_per_atom_of_its_element": {"La 5d": 0.29, "La 4f": 0.074, "Ga 4s": 0.091, "Ga 4p": 0.1, "Ge 4s": 0.034, "Ge 4p": 0.18}}, "structure": {"cell": {"a": 6.184, "b": 15.128, "c": 8.17}, "sites": [["La", "8f", 0, 0.1167, 0.4213], ["Ga", "4a", 0, 0, 0], ["Ga", "8e", 0.25, 0.2853, 0.25], ["Ge", "8e", 0.25, 0.4517, 0.25], ["Ge", "8f", 0, 0.1883, 0.0593]], "relaxed_in": "r²SCAN", "starting_structure": "a calculated one from the Alexandria database"}, "ground_state": {"method": "r²SCAN", "program": "our DFT code", "energy_above_hull_meV_per_atom": 86, "magnetic_order": "none"}, "notes_on_the_results": {"notes": ["Within 1.5 eV of the Fermi level the density of states, per eV and atom and averaged over about 0.1 eV, is highest (0.89) at the upper end of that range. Within 1.5 eV of the Fermi level it is lowest (0.25) at +0.05 eV."]}, "run_times": {"this_property": ["Our DFT code, r²SCAN single point with density of states (18 atoms, 180 k-points, 1,152-point k-mesh for the density of states): 3.4 min on 16 vCPUs (Intel Xeon)."]}}